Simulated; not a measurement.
{"material": "amorphous In₄₈Sn₄₅Ga₇ oxide", "nominal_atomic_percent": {"Ga": 2.57, "In": 17.61, "O": 63.3, "Sn": 16.51}, "how_its_cells_were_made": "The learned potential PET-MAD-S 1.6 cooled 6 melts of about 100 atoms (starting temperature 3300 to 3900 K) at 79 to 220 K/ps, with its pressure corrected to DFT's, to 45% of their starting temperature, and then to 300 K in a few ps. VASP, in r²SCAN+rVV10 without spin, then relaxed each glass's atoms and volume at 0 K. Springs kept the hot anions from pairing. So fast a quench leaves more disorder than a real glass has, and the composition may really crystallise or unmix.", "cell": "Number 6 of 6. One cell's values scatter about the glass's.", "atoms_in_the_cell": {"Ga": 2, "In": 18, "O": 64, "Sn": 17}, "structure": {"method": "A learned potential's quench, last relaxed in r²SCAN+rVV10 by our DFT code.", "cubic_cell_side_angstrom": 10.887, "positions_angstrom": {"Ga": [[6.74, 0.23, 6.02], [10.76, 9.48, 1.92]], "In": [[9.87, 0.47, 4.47], [5.94, 2.66, 7.79], [4.77, 0.26, 1.84], [1.37, 6.03, 3.72], [0.33, 8.88, 6.56], [5.0, 8.88, 6.58], [7.67, 9.91, 1.36], [9.18, 1.03, 7.99], [10.06, 3.32, 2.94], [1.97, 1.49, 2.44], [4.25, 1.72, 5.07], [6.52, 5.27, 5.67], [7.52, 6.25, 2.74], [8.17, 8.56, 4.88], [8.0, 2.68, 10.72], [0.81, 2.75, 5.88], [0.46, 1.43, 10.25], [6.07, 5.74, 10.5]], "O": [[9.28, 10.41, 2.58], [0.52, 1.89, 3.92], [7.95, 3.02, 8.4], [3.73, 8.42, 4.91], [2.83, 5.71, 8.62], [8.46, 10.44, 5.76], [8.74, 2.29, 4.21], [7.18, 8.38, 2.83], [6.32, 7.23, 5.22], [5.53, 4.08, 9.33], [6.99, 0.71, 7.89], [3.33, 5.39, 4.55], [2.49, 3.51, 10.26], [2.47, 3.55, 2.66], [0.45, 2.52, 1.16], [9.27, 1.23, 10.05], [1.41, 10.36, 2.45], [5.11, 4.21, 0.99], [4.54, 7.15, 10.58], [2.67, 1.89, 6.36], [8.35, 4.88, 6.42], [7.77, 6.33, 0.75], [1.79, 4.34, 6.79], [6.19, 1.6, 10.5], [9.98, 7.61, 9.74], [6.18, 9.7, 4.89], [6.68, 9.02, 7.9], [2.76, 5.75, 1.7], [1.94, 7.87, 2.92], [1.5, 8.18, 8.21], [0.09, 9.51, 4.58], [4.26, 1.65, 8.72], [2.1, 10.05, 6.22], [9.15, 4.52, 10.36], [9.2, 7.73, 6.69], [0.74, 5.53, 10.48], [4.16, 9.59, 8.63], [7.91, 9.57, 10.12], [3.43, 0.4, 3.68], [0.28, 2.8, 8.65], [0.03, 10.31, 0.24], [7.48, 6.41, 8.84], [4.74, 0.14, 6.5], [10.0, 9.77, 8.2], [6.66, 0.68, 2.53], [8.95, 6.67, 4.21], [10.09, 7.81, 1.64], [10.37, 1.31, 6.4], [5.68, 9.93, 0.39], [10.88, 4.48, 4.69], [4.99, 4.18, 6.52], [2.2, 8.3, 10.7], [1.58, 0.08, 9.05], [10.47, 5.43, 7.8], [6.61, 4.61, 3.7], [0.84, 6.95, 5.57], [5.08, 6.57, 2.53], [3.45, 1.44, 0.84], [10.82, 5.13, 2.06], [4.91, 2.74, 3.35], [4.19, 9.15, 2.3], [6.36, 1.99, 5.49], [4.35, 7.08, 7.32], [8.14, 3.26, 1.83]], "Sn": [[1.22, 4.53, 8.75], [8.69, 4.84, 8.44], [6.13, 10.44, 9.41], [3.02, 0.33, 7.67], [3.4, 5.45, 6.6], [4.28, 4.63, 2.81], [5.32, 8.24, 3.7], [3.31, 7.63, 1.35], [3.3, 7.67, 9.03], [10.0, 5.95, 5.82], [0.55, 9.16, 9.66], [4.42, 2.76, 10.49], [9.86, 6.27, 0.41], [6.97, 2.51, 3.36], [8.44, 8.3, 8.58], [1.54, 4.29, 0.98], [2.21, 9.57, 4.16]]}}, "density": {"method": "The volume that VASP's r²SCAN+rVV10 gave after the learned potential's quench.", "known_error": "It was 4% from the measured density (root mean square) in 45 oxide glasses and dense films.", "g_per_cm3": 6.75}, "thermal_conductivity": {"method": "Calculated by the harmonic theory of Allen and Feldman, in r²SCAN+rVV10 without spin, by our plane-wave PAW DFT code. That relaxed the cell's atoms again at its volume, to 0.003 eV/Å, and found its force constants by perturbation theory, at 500 eV and Γ. They were interpolated to 4×4×4 wavevectors, with the long-ranged forces of the Born charges. A mode's diffusivity sums its couplings to the others by the heat flux, and we gave that sum's delta function a Gaussian's standard deviation of 1 meV, which is four spacings of the lower half of the modes. The modes have Bose–Einstein statistics, and the structure is frozen at every temperature. Anharmonicity, the long free paths of sound waves, any electrons' heat and a film's interfaces are left out.", "known_error": "It usually reads low, and it failed its check on films. For about 55 bulk oxide glasses at room temperature, it gave a median 0.8 of the measured value, and 0.65 to 1.1 for eight in ten. About a quarter of those were measured as diffusivities, which we multiplied by our own heat capacities. For 19 oxide and nitride films the median was 0.8 too, but that range was 0.5 to 1.6, and it predicted the changes between one laboratory's films no better than assuming none. In–Zn and In–Ga–Zn oxides read 0.45 to 0.75, and no oxide of Hf or Zr could be checked. Other temperatures are nearly unchecked, and the cold values can be much lower still, as Si₃N₄'s was at 100 K.", "at_300_k_w_per_m_k": 0.835, "along_x_y_and_z_at_300_k_w_per_m_k": [0.809, 0.805, 0.891], "by_temperature_w_per_m_k": {"100 K": 0.455, "150 K": 0.605, "200 K": 0.71, "250 K": 0.784, "300 K": 0.835, "400 K": 0.898, "500 K": 0.932, "600 K": 0.953}}, "dielectric_response": {"method": "Perturbation theory in r²SCAN+rVV10 by our DFT code, on a shifted 2×2×2 mesh, with the ions' part from the harmonic modes at Γ. One soft mode can dominate that part in a cell.", "known_error": "These weren't themselves checked against measurements. In 356 oxide cells both constants were a median 2% above those of a method in VASP, whose static constant erred by about 25% against measured oxides. That one was 1.6 to 1.8 times too high for five of nine films with much La or Zr, and only 0.4 to 0.6 of the four highest measured constants, those of Nb₂O₅, SrTa₂O₆, LaLuO₃ and a bismuth borate.", "electronic_dielectric_constant": 4.45, "static_dielectric_constant": 16.3, "mean_born_charges_e": {"Ga": 3.11, "In": 3.33, "O": -2.13, "Sn": 4.11}}, "notes_on_the_results": {"remarks": ["1 of the 6 melts showed Bragg peaks at first, and ended amorphous only when cooled again, faster."]}, "run_times": ["r²SCAN+rVV10 relaxation, perturbation theory with a field and Allen–Feldman sums in our DFT code (101 atoms): 703 s on 16 vCPUs (AMD EPYC)."]}